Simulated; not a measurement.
{"formula": "C4H8F2O6Pb2S2", "space_group": "C2/c", "property": "relaxed structure and formation energy", "method": {"name": "r²SCAN+rVV10", "program": "dft", "known_error": "On molecular and organic crystals with hydrogen in our tests, none with a Hubbard U, it put 14 formation energies 0.1 eV per atom below their measured enthalpies, and made volumes 5% too small, on average. Its competing phases and elements may have used any of our builds. Put on one zero, their energies agreed within 0.13 meV per atom in nine of ten, but about one magnetic run in fifty ended in another state."}, "notes": ["A learned potential took the relaxation's first steps, and DFT finished it. No distortion of lower symmetry was looked for, except any that an order of spins or orbitals brings, so the crystal may be unstable against one.", "The values with spin–orbit coupling rest on a further run, with no atom moved. All the others leave it out. In our tests on four compounds of Pb, formation energies lay 0.12 eV per atom below measured enthalpies on average without the coupling, and 0.03 below with it.", "The hull is built from a list of measured and predicted phases of these elements, in the same method. Most of those were relaxed by a learned potential and then loosely by DFT, which in a few left the potential's cell as it was.", "Without spin–orbit coupling, which lowers free atoms of Tl, Pb, Bi and Po, the cohesive energy is too high.", "The formation energy leaves out zero-point energy, which matters with so much hydrogen.", "An organic compound can lie far above the hull and still keep, since its bonds change only over high barriers.", "The groups are judged by their atoms' distances, and leave out bonds to metals.", "A label such as H1 counts that element's sites, in the structure's order.", "Our list of phases has no other structure of this formula, so none was compared.", "The gap in r²SCAN+rVV10 is typically 20 to 30% too narrow, by our tests.", "With spin–orbit coupling a gap in r²SCAN+rVV10 is usually too narrow, so it needn't be nearer the real one than the gap without."], "structure": {"cell": {"a": 26.569, "b": 4.567, "c": 8.714, "beta": 97.57}, "sites": [["Pb", "8f", 0.2041, 0.0159, 0.3571], ["H", "8f", 0.0256, 0.2754, 0.1153], ["H", "8f", 0.0292, 0.2759, 0.9152], ["H", "8f", 0.0698, 0.234, 0.6414], ["H", "8f", 0.0731, 0.2336, 0.4389], ["C", "8f", 0.0251, 0.4181, 0.0141], ["C", "8f", 0.0701, 0.3728, 0.5394], ["O", "8f", 0.1249, 0.2482, 0.2082], ["O", "8f", 0.1297, 0.2535, 0.9313], ["O", "8f", 0.1699, 0.3555, 0.5951], ["S", "8f", 0.1281, 0.431, 0.0714], ["F", "8f", 0.2481, 0.4623, 0.8759]], "relaxed_in": "r²SCAN+rVV10", "before_relaxation": {"source": "a measured one from the Crystallography Open Database", "space_group": "C2/c", "cell": {"a": 26.455, "b": 4.612, "c": 8.805, "beta": 97.71}, "sites": [["Pb", "8f", 0.2045, 0.0115, 0.3578], ["H", "8f", 0.0254, 0.2907, 0.1054], ["H", "8f", 0.0287, 0.2906, 0.925], ["H", "8f", 0.0673, 0.2487, 0.6291], ["H", "8f", 0.0704, 0.2479, 0.4485], ["C", "8f", 0.0253, 0.4163, 0.0142], ["C", "8f", 0.0705, 0.3739, 0.5396], ["O", "8f", 0.1258, 0.2488, 0.2069], ["O", "8f", 0.1306, 0.254, 0.9339], ["O", "8f", 0.1705, 0.359, 0.5942], ["S", "8f", 0.1288, 0.4289, 0.0717], ["F", "8f", 0.2489, 0.457, 0.8758]]}}, "values": {"formation_energy_eV_per_atom": -0.976, "energy_above_hull_meV_per_atom": 115, "cohesive_energy_eV_per_atom": 4.34, "band_gap_eV": 4.99, "gap_is_direct": false, "least_direct_gap_eV": 5.01, "density_g_per_cm3": 4.24, "volume_Å3_per_atom": 10.92, "magnetic_order": "none", "formation_energy_with_spin_orbit_eV_per_atom": -0.944, "band_gap_with_spin_orbit_eV": 4.4, "least_direct_gap_with_spin_orbit_eV": 4.45, "covalent_groups_of_non_metals_per_formula_unit": {"C4H8O6S2": 1}, "dimensions_of_bonding": 3, "is_polar": false, "nearest_neighbours_Å": {"H–C": 1.09, "O–S": 1.47, "Pb–F": 2.47}, "neighbours": {"Pb": "4 F at 2.47 to 2.65 Å and 4 O at 2.48 to 2.89 Å [1 more O at 3.37 Å]", "H1, H2, H3 and H4": "1 C at 1.09 to 1.10 Å", "C1": "2 H at 1.10 Å (107° apart) and 2 C at 1.52 Å (C–C–C 112°)", "C2": "2 H at 1.09 Å (109° apart), 1 C at 1.52 Å and 1 S at 1.77 Å (C–C–S 111°)", "O1 and O2": "1 S at 1.47 Å and 1 Pb at 2.48 to 2.55 Å (S–O–Pb 121 to 127°)", "O3": "1 S at 1.47 Å and 2 Pb at 2.83 and 2.89 Å", "S": "3 O at 1.47 Å and 1 C at 1.77 Å", "F": "4 Pb at 2.47 to 2.65 Å"}, "shortest_distances_of_other_pairs_Å": {"Pb–Pb": 3.89}, "lowest_mixture_of_other_formulas": [{"formula": "H2O", "space_group": "R-3", "share_of_atoms": 0.5, "formation_energy_eV_per_atom": -1.067, "structure_is_from": "the Materials Project"}, {"formula": "Pb2(SO4)F2", "space_group": "C2/c", "share_of_atoms": 0.188, "formation_energy_eV_per_atom": -1.96, "structure_is_from": "the Materials Project"}, {"formula": "C", "share_of_atoms": 0.167}, {"formula": "PbF2", "space_group": "Pnma", "share_of_atoms": 0.062, "formation_energy_eV_per_atom": -2.591, "structure_is_from": "the Materials Project"}, {"formula": "PbS", "space_group": "Fm-3m", "share_of_atoms": 0.042, "formation_energy_eV_per_atom": -0.671, "structure_is_from": "the Materials Project"}, {"formula": "S", "share_of_atoms": 0.042}], "energy_above_that_mixture_meV_per_atom": 115}, "measured": ["Measured at 150 K: a = 26.455 Å, b = 4.612 Å, c = 8.805 Å and β = 97.71° (Rogow et al., Crystal Growth & Design, 2010; COD 4502439). The relaxed volume is 1.5% smaller. In the measured cell, the relaxed fractional coordinates put every atom but H within 0.04 Å of its measured place, and every H within 0.14 Å. A measured place of H is often rough, above all where it was found with X-rays, which hardly see H and put it too near the atom that it is bonded to.", "Measured: volume 11.09 Å³/atom (150 K, diffraction)."], "notes_on_the_results": {"notes": ["Through its 4 O and 4 F, Pb shares edges with 6 Pb, and corners with 2 Pb and 4 S. Through its 3 O, S shares corners with 4 Pb. That count leaves out C.", "The formation energy is relative to fcc Pb, H₂ molecules, graphite, O₂ molecules, orthorhombic S₈ and F₂ molecules.", "The relaxed crystal is itself among the listed phases, and the Materials Project or the COD lists a sample in its space group.", "No moments survive from a start with parallel spins.", "The band gap is indirect, from the zone-boundary point k = (0.5, 0.5, 0) to a point near k = (0.5, 0.4, −0.17). At their nearest, the two edges' k-points lie 0.18 Å⁻¹ apart. The least direct gap lies at the zone-boundary point k = (0.5, 0.5, 0). Here k is in the reciprocal axes of the conventional cell."]}, "run_times": {"relaxation_and_ground_state": ["The learned potential PET-MAD, first guess at the structure, which DFT may not use (48 atoms): 32 s on 4 vCPUs (AMD EPYC).", "r²SCAN+rVV10 single point, 2 runs (48 atoms): 9 s (15 k-points) and 15 s (25 k-points, spin-polarised) on 16 vCPUs (AMD EPYC).", "r²SCAN+rVV10 relaxation, 2 runs (48 atoms): 17 s (96 k-points, 2 steps) and 49 s (25 k-points, 10 steps) on 16 vCPUs (AMD EPYC).", "r²SCAN+rVV10 single point with band energies, 2 runs (48 atoms, 25 k-points): 15 s (bands at 22 k-points) and 25 s (bands at 54 k-points) on 16 vCPUs (AMD EPYC).", "r²SCAN+rVV10+SOC single point with band energies, 2 runs (48 atoms, 15 k-points): 27 s (bands at 13 k-points) and 5.4 min (with a search for the band edges over many further k-points) on 16 vCPUs (AMD EPYC).", "Together these used 2.2 vCPU-hours."]}}